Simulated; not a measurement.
{"material": "amorphous Si₆₉B₃₁ oxide", "nominal_atomic_percent": {"B": 10.9, "O": 64.85, "Si": 24.25}, "how_its_cells_were_made": "The learned potential PET-MAD-S 1.6 cooled 6 melts of about 99 atoms (starting temperature 4400 to 4500 K) at 120 K/ps, with its pressure corrected to DFT's, to 45% of their starting temperature, and then to 300 K in a few ps. VASP, in r²SCAN+rVV10 without spin, then relaxed each glass's atoms and volume at 0 K. Springs kept the hot anions from pairing. So fast a quench leaves more disorder than a real glass has, and the composition may really crystallise or unmix.", "cell": "Number 5 of 6. One cell's values scatter about the glass's.", "atoms_in_the_cell": {"B": 10, "O": 63, "Si": 24}, "structure": {"method": "A learned potential's quench, last relaxed in r²SCAN+rVV10 by our DFT code.", "cubic_cell_side_angstrom": 11.205, "positions_angstrom": {"B": [[7.37, 4.16, 11.0], [0.96, 6.69, 4.08], [3.7, 10.71, 0.99], [8.17, 5.54, 9.03], [9.07, 7.71, 9.64], [10.79, 8.33, 5.19], [9.1, 0.05, 6.05], [8.66, 2.67, 8.51], [1.15, 1.57, 8.86], [10.74, 3.2, 9.38]], "O": [[3.7, 7.3, 0.43], [2.99, 2.65, 6.01], [6.63, 5.58, 5.46], [5.63, 10.64, 4.42], [4.44, 10.88, 2.12], [2.32, 1.26, 9.47], [1.88, 2.82, 0.33], [7.82, 6.71, 2.23], [9.71, 1.15, 5.5], [8.95, 6.37, 9.75], [2.2, 9.87, 8.73], [8.02, 10.62, 5.5], [7.9, 11.02, 2.96], [6.37, 3.29, 0.05], [5.54, 2.12, 8.88], [1.13, 1.02, 5.02], [5.47, 6.5, 3.38], [0.01, 4.22, 10.12], [8.22, 4.59, 0.76], [9.62, 8.27, 10.75], [5.69, 6.97, 7.55], [7.47, 4.56, 9.68], [5.56, 2.15, 6.15], [2.55, 0.23, 0.76], [4.06, 1.43, 4.05], [11.07, 3.05, 3.97], [0.24, 10.11, 10.48], [6.99, 4.38, 3.14], [5.66, 4.34, 7.53], [9.58, 10.72, 7.24], [1.01, 5.4, 3.68], [3.08, 0.09, 6.7], [0.05, 1.94, 9.58], [10.96, 7.13, 4.56], [8.88, 10.71, 10.29], [7.13, 8.64, 3.83], [7.74, 2.62, 7.5], [9.85, 10.05, 1.44], [9.79, 3.42, 8.41], [8.48, 2.02, 9.7], [4.72, 4.02, 4.43], [2.65, 8.75, 6.31], [1.06, 1.61, 7.51], [3.54, 6.93, 9.06], [1.41, 7.79, 10.24], [2.07, 7.52, 4.06], [4.55, 9.26, 7.96], [2.99, 10.09, 4.08], [9.74, 8.42, 6.05], [11.18, 8.78, 8.2], [5.89, 8.34, 1.51], [6.6, 0.73, 10.87], [0.49, 9.36, 5.0], [4.15, 9.81, 0.07], [8.87, 1.25, 1.01], [9.57, 4.94, 3.05], [2.15, 5.37, 10.93], [7.95, 5.71, 7.7], [10.48, 0.7, 3.09], [5.67, 8.06, 10.04], [8.68, 8.43, 8.52], [4.26, 1.89, 11.13], [0.3, 4.33, 1.51]], "Si": [[5.9, 5.09, 4.1], [6.13, 2.79, 7.53], [2.08, 1.33, 6.29], [4.36, 2.59, 5.14], [5.7, 2.03, 10.49], [4.86, 7.81, 8.64], [4.25, 11.06, 3.7], [2.08, 8.97, 4.81], [7.17, 10.23, 4.17], [0.97, 9.12, 9.42], [8.2, 0.87, 10.77], [9.75, 9.12, 7.51], [11.08, 4.4, 3.07], [4.9, 8.38, 0.24], [9.27, 0.17, 2.17], [2.7, 1.55, 11.03], [10.89, 1.5, 4.43], [8.17, 5.13, 2.29], [6.47, 5.66, 7.05], [1.1, 4.2, 0.14], [2.68, 6.82, 10.46], [9.97, 9.8, 11.06], [3.14, 9.83, 7.42], [6.56, 7.57, 2.76]]}}, "density": {"method": "The volume that VASP's r²SCAN+rVV10 gave after the learned potential's quench.", "known_error": "It was 4% from the measured density (root mean square) in 45 oxide glasses and dense films.", "g_per_cm3": 2.11}, "thermal_conductivity": {"method": "Calculated by the harmonic theory of Allen and Feldman, in r²SCAN+rVV10 without spin, by our plane-wave PAW DFT code. That relaxed the cell's atoms again at its volume, to 0.003 eV/Å, and found its force constants by perturbation theory, at 500 eV and Γ. They were interpolated to 4×4×4 wavevectors, with the long-ranged forces of the Born charges. A mode's diffusivity sums its couplings to the others by the heat flux, and we gave that sum's delta function a Gaussian's standard deviation of 1.7 meV, which is four spacings of the lower half of the modes. The modes have Bose–Einstein statistics, and the structure is frozen at every temperature. Anharmonicity, the long free paths of sound waves, any electrons' heat and a film's interfaces are left out.", "known_error": "It usually reads low, and it failed its check on films. For about 55 bulk oxide glasses at room temperature, it gave a median 0.8 of the measured value, and 0.65 to 1.1 for eight in ten. About a quarter of those were measured as diffusivities, which we multiplied by our own heat capacities. For 19 oxide and nitride films the median was 0.8 too, but that range was 0.5 to 1.6, and it predicted the changes between one laboratory's films no better than assuming none. In–Zn and In–Ga–Zn oxides read 0.45 to 0.75, and no oxide of Hf or Zr could be checked. Other temperatures are nearly unchecked, and the cold values can be much lower still, as Si₃N₄'s was at 100 K.", "at_300_k_w_per_m_k": 0.862, "along_x_y_and_z_at_300_k_w_per_m_k": [0.893, 0.87, 0.824], "by_temperature_w_per_m_k": {"100 K": 0.432, "150 K": 0.594, "200 K": 0.709, "250 K": 0.796, "300 K": 0.862, "400 K": 0.956, "500 K": 1.02, "600 K": 1.06}}, "dielectric_response": {"method": "Perturbation theory in r²SCAN+rVV10 by our DFT code, on a shifted 2×2×2 mesh, with the ions' part from the harmonic modes at Γ. One soft mode can dominate that part in a cell.", "known_error": "These weren't themselves checked against measurements. In 356 oxide cells both constants were a median 2% above those of a method in VASP, whose static constant erred by about 25% against measured oxides. That one was 1.6 to 1.8 times too high for five of nine films with much La or Zr, and only 0.4 to 0.6 of the four highest measured constants, those of Nb₂O₅, SrTa₂O₆, LaLuO₃ and a bismuth borate.", "electronic_dielectric_constant": 2.13, "static_dielectric_constant": 3.61, "mean_born_charges_e": {"B": 2.18, "O": -1.58, "Si": 3.23}}, "run_times": ["r²SCAN+rVV10 relaxation, perturbation theory with a field and Allen–Feldman sums in our DFT code (97 atoms): 395 s on 16 vCPUs (AMD EPYC)."]}